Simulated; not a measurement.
{"formula": "Ni3RhCu", "space_group": "P2_1/m", "property": "orbital make-up of the electronic states", "method": {"name": "r²SCAN, with Löwdin's projections of the states", "program": "our DFT code", "known_error": "In our tests on 61 crystals, our DFT code and VASP agreed within 0.05 eV on a centre and 1 point on a share nine times in ten, but another choice of orbitals often changes a share by 10 to 60% of itself, and typically moves a centre by 0.1 eV, or by 0.3 for an early metal's d and 0.7 for a metal's p."}, "notes": ["Our DFT code projects the states on free atoms' orbitals, made orthogonal by Löwdin's method, and our own script averages over energy, so counts and shares are approximate.", "A shell's centre is the mean energy of the middle 80% of its filled states, over all its element's atoms, and its marks are the means around their 10% and 90% points. Its count includes its share of the bonds, so a formally empty shell has one too.", "Energies are from the Fermi level, and states are counted down to −12 eV. A shell may have gaps between its marks, so its centre is a mean and needn't be a level. Weight in a distant band can pull a mark far out, and the centre too.", "Densities of states are of both spins, and are converged to about 5%, except beside narrow peaks and in dips. Those at the Fermi level are averaged over about 0.1 eV, so beside a steep edge they take in its tail.", "The rest of the states lies in shells that aren't named, such as most elements' outer s, or in no orbital, as between the atoms. Most metals' empty p shells aren't projected on, so their neighbours' counts and shares take in part of that weight.", "The remaining notes are on the crystal's structure and ground state.", "r²SCAN can give a metal moments that are too large, or that the real one lacks, and can choose the wrong order."], "caution": "The crystal's structure or ground state is in some doubt; see the notes after the results.", "values": {"filled_shells": {"Ni 3d": {"electrons_per_atom": 8.8, "centre_eV": -2.08, "lower_mark_eV": -4.2, "upper_mark_eV": -0.6}, "Rh 4d": {"electrons_per_atom": 8.3, "centre_eV": -3.22, "lower_mark_eV": -5.4, "upper_mark_eV": -0.7}, "Cu 3d": {"electrons_per_atom": 9.7, "centre_eV": -2.92, "lower_mark_eV": -4.4, "upper_mark_eV": -1.2}}, "states_at_the_fermi_level_per_eV_per_atom": 0.94, "mean_states_per_eV_per_atom_in_ranges_from_the_fermi_level": {"−1.5 to 0 eV": 1.81, "−0.3 to 0 eV": 1.09, "0 to 0.3 eV": 0.94, "0 to 1.5 eV": 0.63}, "shares_at_the_fermi_level_percent": {"Ni 3d": 67, "Rh 4d": 17, "Cu 3d": 5, "the rest": 10}, "states_at_the_fermi_level_per_eV_per_atom_of_its_element": {"Ni 3d": 1.05, "Rh 4d": 0.82, "Cu 3d": 0.24}}, "structure": {"cell": {"a": 4.399, "b": 4.15, "c": 6.652, "beta": 108.83}, "sites": [["Ni", "2e", 0.0621, 0.25, 0.3033], ["Ni", "2e", 0.258, 0.25, 0.6947], ["Ni", "2e", 0.8724, 0.25, 0.8989], ["Rh", "2e", 0.4613, 0.25, 0.106], ["Cu", "2e", 0.668, 0.25, 0.5087]], "relaxed_in": "r²SCAN", "starting_structure": "a calculated one from the Alexandria database"}, "ground_state": {"method": "r²SCAN", "program": "our DFT code", "energy_above_hull_meV_per_atom": 56, "magnetic_order": "ferromagnetic"}, "notes_on_the_results": {"notes": ["Within 1.5 eV of the Fermi level the density of states, per eV and atom and averaged over about 0.1 eV, is highest (2.66) at −1.25 eV. Within 1.5 eV of the Fermi level it is lowest (0.30) at the upper end of that range.", "The remaining notes are on the crystal's structure and ground state.", "The ground state leaves out spin–orbit coupling, which is strong on Rh, and can change or remove the moments, and with them the order and any gap."]}, "run_times": {"this_property": ["Our DFT code, r²SCAN single point with density of states (10 atoms, 486 k-points, 2,816-point k-mesh for the density of states, spin-polarised): 3.2 min on 16 vCPUs (Intel Xeon)."]}}